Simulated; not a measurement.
{"formula": "CaMo0.5Fe0.5O3", "space_group": "Pnma", "property": "random alloy", "of": {"alloy": "CaMo1-xFexO3", "x": 0.5}, "method": {"name": "r²SCAN+U (U = 2.5 eV on Fe and 2.7 eV on Mo) on a special quasirandom cell of 80 atoms, at 0 K and without the entropy of mixing; the gap is HSE06's without spin–orbit coupling, from that cell's highest filled level to its lowest empty one", "program": "The DFT code, and icet 4.0 for the arrangement", "known_error": "In our tests on 44 magnetic insulators of 3d metals, HSE06 missed the measured gap, mostly an edge of absorption, by 0.7 eV on average, and was usually too wide."}, "notes": ["The gap is that of one small arrangement, whose outermost levels may lie on a few atoms, so it can differ in a larger cell.", "HSE06 can hold up the moments of an open d shell, and open a false gap in a compound that is really a metal, or make a real gap far too wide.", "r²SCAN+U can choose the wrong magnetic order for an end member, or give one to a crystal that really has none.", "The distances are means over each shared site's 6 nearest atoms.", "The formation energy is relative to fcc Ca, Fe's fitted energy, Mo's fitted energy and O₂'s fitted energy."], "caution": "Some of these results are doubtful; see the notes after them.", "structure": {"cell": {"a": 5.561, "b": 7.703, "c": 5.415}, "sites": [["Ca", "4c", 0.0492, 0.25, 0.4872], [{"Mo": 0.5, "Fe": 0.5}, "4a", 0, 0, 0], ["O", "4c", 0.474, 0.25, 0.588], ["O", "8d", 0.2079, 0.5468, 0.7004]], "relaxed_in": "r²SCAN+U", "starting_structure": "one between the relaxed CaMoO3 and CaFeO3, both begun in the structure of CaMoO3, which is a measured one from the Crystallography Open Database"}, "values": {"band_gap_eV": 1.04, "mixing_energy_meV_per_atom": -115.3, "interaction_parameter_eV_per_shared_site": -2.305, "formation_energy_eV_per_atom": -2.546, "net_spin_moment_μB_per_atom": null, "mean_sizes_of_spin_moments_in_atomic_spheres_μB": {"Fe": 3.87, "Mo": 0.47}, "density_g_per_cm3": 4.7, "volume_Å3_per_atom": 11.6, "volume_above_vegards_law_percent": 2.2, "mean_nearest_neighbour_distances_Å": {"Mo–O": 1.97, "Fe–O": 2.03}}, "ground_state": {"method": "r²SCAN+U", "program": "dft", "energy_above_hull_meV_per_atom": 15}, "notes_on_the_results": {"notes": ["Those differ slightly, which adds to the error of any difference between the runs, and can by itself fail a check.", "Among measured and predicted phases the hull is of Ca2Fe2O5 (Pnma), CaMoO4 (I4_1/a) and CaMoO3 (P2_1/c), and lies 130 meV per atom below the end members in this structure, from which the mixing energy is taken.", "The cell's spins were started in the antiferromagnetic order that was found for CaMoO3, with its ions' orbitals filled as in the end members. Another cell, which was started in CaFeO3's order, gave a mixing energy of −101.2 meV per atom, at x = 0.5. No other start was tried, so a lower state may exist, and a real alloy's spins may be disordered. The mixing energy is taken from each end member's own lowest state, which for CaFeO3 is ferromagnetic.", "The cell's net moment of 0.02 μB per atom doesn't count as a value, since it depends on how this one arrangement shares the atoms between the two directions of spin.", "The structure is the supercell's average, in CaMoO3's symmetry, and the atoms lie up to 0.19 Å from its sites. A learned potential took the relaxation's first steps, and DFT finished it.", "Another structure of this formula, a measured one (COD 4002219) in space group P2_1/c, lies 11 meV per atom below the crystal. That structure has a formation energy of −2.557 eV per atom and 11.5 Å³ per atom, and is listed with 20 atoms in its primitive cell. On its own mesh of k-points, that structure's gap is 0.4 eV in r²SCAN+U (a full calculation may find another magnetic order, and a gap that differs by about 1 eV)."]}, "run_times": {"this_property": ["r²SCAN+U single point, 17 runs (20 atoms): from 10 s (24 k-points, spin-polarised, light settings) to 81 s (192 k-points, spin-polarised) on 4 vCPUs, summing to 8.2 min.", "r²SCAN+U single point, 17 runs (spin-polarised): from 10 s (20 atoms, 90 k-points, light settings) to 39 s (40 atoms, 48 k-points, light settings) on 16 vCPUs (AMD EPYC), summing to 6.4 min.", "r²SCAN+U search for the lowest filling of the orbitals, 4 runs (20 atoms, 18 k-points, spin-polarised, light settings): 15 s to 10 min each on 4 vCPUs (AMD EPYC), summing to 11 min.", "r²SCAN+U relaxation, 2 runs (20 atoms, spin-polarised): 47 s (72 k-points, 9 steps) and 92 s (36 k-points, 15 steps) on 4 vCPUs.", "r²SCAN+U relaxation (20 atoms, 90 k-points, spin-polarised, 12 steps): 80 s on 16 vCPUs (AMD EPYC).", "r²SCAN+U relaxation (20 atoms, 90 k-points, spin-polarised, 7 steps): 5 s on one H100 GPU.", "r²SCAN+U single point with band energies, 4 runs (20 atoms, 180 k-points, spin-polarised): from 44 s (bands at 8 k-points) to 3.4 min (bands at 92 k-points) on 4 vCPUs, summing to 6.3 min.", "r²SCAN+U single point with band energies (20 atoms, 180 k-points, bands at 27 k-points, spin-polarised): 46 s on 16 vCPUs (Intel Xeon).", "r²SCAN+U single point with band energies (20 atoms, 180 k-points, bands at 15 k-points, spin-polarised): 3 s on one H100 GPU.", "The learned potential PET-OMat, first guess at the structure, which DFT may not use (20 atoms): 10 s on 4 vCPUs (AMD EPYC).", "r²SCAN+U single point, 14 runs (20 atoms): from 12 s (24 k-points, spin-polarised, light settings) to 23 s (54 k-points, spin-polarised) on 4 vCPUs, summing to 4.2 min.", "r²SCAN+U single point, 26 runs (spin-polarised): from 11 s (20 atoms, 144 k-points, light settings) to 12 min (80 atoms, 120 k-points) on 16 vCPUs, summing to 24 min.", "r²SCAN+U relaxation, 6 runs (spin-polarised): from 16 s (20 atoms, 96 k-points, 6 steps) to 12 min (80 atoms, 60 k-points, 6 steps) on 16 vCPUs, summing to 24 min.", "r²SCAN+U relaxation (80 atoms, 120 k-points, spin-polarised, 6 steps): 26 min on 32 vCPUs (Intel Xeon).", "r²SCAN+U single point with band energies, 6 runs (spin-polarised): from 26 s (20 atoms, 400 k-points, bands at 27 k-points) to 22 min (80 atoms, 120 k-points, bands at 121 k-points) on 16 vCPUs, summing to 35 min.", "The learned potential PET-OMat, relaxations of the shaken end members, with the choice of their supercell (80 atoms): 30 s on 4 vCPUs (AMD EPYC).", "icet and the learned potential PET-OMat, search for a special quasirandom structure, and its relaxation to start DFT from (80 atoms): 50 s on 4 vCPUs (AMD EPYC).", "r²SCAN+U single point (80 atoms, 120 k-points, spin-polarised): 17 min on 32 vCPUs (AMD EPYC).", "r²SCAN+U relaxation, unconverged, 2 runs (80 atoms, 60 k-points, spin-polarised, 6 steps): 19 to 25 min each on 16 vCPUs (AMD EPYC).", "HSE06 single point with band energies, 2 runs (80 atoms, 8 k-points, bands at 2 k-points, spin-polarised): 3.8 to 3.9 min each on 32 vCPUs (AMD EPYC).", "PBEsol+U single point, 2 runs (80 atoms, 4 k-points, spin-polarised): 22 to 36 s each on 16 vCPUs (Intel Xeon).", "PBEsol+U search for the lowest filling of the orbitals (80 atoms, 4 k-points, spin-polarised, light settings): 4.5 min on 16 vCPUs (AMD EPYC).", "Together these used 66 vCPU-hours and 9 s of an H100.", "Its runs, timed or not, include those on its pure end members."]}}